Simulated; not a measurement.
{"formula": "Ba2GeSe2S2", "space_group": "P2_1/m", "property": "effective masses", "method": {"name": "r²SCAN+rVV10 without spin–orbit coupling or phonons, as the bare bands' conductivity masses, averaged over each edge's carriers at 300 K", "program": "The DFT code and BoltzTraP2 26.3.1", "known_error": "In our tests against HSE06 with spin–orbit coupling, r²SCAN's mean masses were 8% off for the electrons of 12 semiconductors and 13% off for the holes of nine, which were mostly too light."}, "notes": ["A carrier's mass is the harmonic mean over directions.", "The distance to the next band is the least at one k-point, among the states within 0.1 eV of the edge.", "The remaining notes are on the crystal's structure and ground state.", "The gap in r²SCAN+rVV10 is typically 20 to 30% too narrow, by our tests."], "values": {"electron_mass_mₑ": 0.64, "electron_masses_by_direction_mₑ": {"at 14° from c": 0.44, "along b": 0.51, "at 14° from the normal to the bc plane": 2.2}, "electron_density_of_states_mass_mₑ": 0.68, "effective_density_of_conduction_states_at_300_K_per_cm3": 1.4e+19, "conduction_bottom_at": "Γ", "distance_to_the_next_conduction_band_eV": 0.53, "hole_mass_mₑ": 0.88, "hole_masses_by_direction_mₑ": {"along b": 0.37, "at 8° from [101]": 2.4, "at 7° from [10−1]": 3.3}, "hole_density_of_states_mass_mₑ": 1.3, "effective_density_of_valence_states_at_300_K_per_cm3": 3.6e+19, "valence_top_at": "Γ", "distance_to_the_next_valence_band_eV": 0.23}, "structure": {"cell": {"a": 6.955, "b": 6.854, "c": 8.992, "beta": 108.91}, "sites": [["Ba", "2e", 0.211, 0.25, 0.0464], ["Ba", "2e", 0.2632, 0.25, 0.5682], ["Ge", "2e", 0.7918, 0.25, 0.208], ["Se", "2e", 0.592, 0.25, 0.3745], ["Se", "2e", 0.6297, 0.25, 0.9336], ["S", "4f", 0.0013, 0.0031, 0.734]], "relaxed_in": "r²SCAN+rVV10", "starting_structure": "a calculated one from the Open Quantum Materials Database"}, "ground_state": {"method": "r²SCAN+rVV10", "program": "dft", "energy_above_hull_meV_per_atom": 0, "magnetic_order": "none"}, "run_times": {"this_property": ["r²SCAN+rVV10 single point with band energies, 6 runs (14 atoms, 24 k-points): from 11 s (bands at 42 k-points) to 23 s (bands at 320 k-points) on 16 vCPUs (AMD EPYC), summing to 2.0 min.", "BoltzTraP2, band interpolation and Boltzmann transport (14 atoms, 6 bands, 547 irreducible k-points): 13 s on 4 vCPUs (Intel Xeon).", "Together these used 32 vCPU-minutes."]}}